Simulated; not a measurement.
{"material": "amorphous Hf₈₁Si₁₀Zr₉ oxide", "family": "amorphous high-κ oxides", "design": {"base": "Hf", "second": "Si", "second_percent": 10, "third": "Zr", "third_percent": 9, "fourth": null, "fourth_percent": 0, "nitrogen": 0}, "nominal_atomic_percent": {"Hf": 27.0, "O": 66.67, "Si": 3.33, "Zr": 3.0}, "method": "One cell of this glass, which learned potentials quenched from the melt and DFT then relaxed. One cell's values scatter about the glass's. Springs kept the hot anions from pairing. So fast a quench leaves more disorder than a real glass has, and the composition may really crystallise or unmix. VASP then calculated the cells in r²SCAN+rVV10 at one k-point, without spin. A cell counts as relaxed if no force is over 0.15 eV/Å. A learned potential proposes how the ions follow a strain or a field, and directions in which it slides are pinned. That can leave one cell's modulus a fifth too high. The moduli are Voigt's averages, an upper bound. Neighbours are counted within 1.32 times the cation's usual distance to its three nearest anions, and their means are over the cations. The mean bond length averages each kind of bond's median. The formation energy is from the elements' crystals and molecules, whose runs had their own cutoff and k-meshes, with no correction. The electrons' responses are plain r²SCAN's. The spectrum is of independent electrons on a finer mesh, with the empty bands raised by HSE06's shift. Tauc's line is fitted where α is 30,000 to 200,000 per cm, and no gap is given where it ends well below the cells' lowest transitions. The index is at 633 nm, from ε∞ in a finite field, with that spectrum's dispersion.", "check_against_measurements": {"summary": "Against measurements on dense films and bulk glasses of oxides and oxynitrides, this method's mean error, and its root-mean-square error in a change, were: density 1% low and 5% (45 cases); Young's modulus 18% low and 21% (29 cases); index 1% high and 3% (34 cases); dielectric constant κ 3% low and 37% (76 cases); Tauc gap 13% low and 23% (31 cases, and 1 with no value). Over amorphous materials of all sorts, they were 1% high and 2% for 50 bond lengths, and 1% high and 13% for 53 coordination numbers. No formation energy or thermal conductivity was compared.", "properties": {"density": {"bar": "met", "least_change_taken_as_resolved": "12%"}, "Young's modulus": {"bar": "missed, with an error in a change of 21% (23% among films), against a bar of 11% and 64% for predicting no change", "least_change_taken_as_resolved": "26%"}, "refractive index": {"bar": "missed, with an error in a change of 4.1% among films, against a bar of 3.5% and 19% for predicting no change", "least_change_taken_as_resolved": "7%"}, "dielectric constant κ": {"bar": "missed, with an error in a change of 37% (45% among films), against a bar of 15% and 90% for predicting no change", "least_change_taken_as_resolved": "57%"}, "Tauc gap": {"bar": "missed, with an error in a change of 23%, against a bar of 9% and 39% for predicting no change", "least_change_taken_as_resolved": "26%"}, "mean bond length": {"bar": "missed, with an error in a change of 2.7% among films, against a bar of 2% and 22% for predicting no change", "least_change_taken_as_resolved": "4%"}, "mean coordination number": {"bar": "missed, with an error in a change of 13% (15% among films), against a bar of 10% and 69% for predicting no change", "least_change_taken_as_resolved": "17%"}}}, "atoms_in_the_cell": {"Hf": 27, "O": 66, "Si": 3, "Zr": 3}, "density_g_per_cm3": 8.693, "youngs_modulus_gpa": 145.78, "mean_coordination": 6.333, "mean_bond_length_angstrom": 2.085, "formation_energy_ev_per_atom": -3.652, "static_dielectric_constant": 17.542, "refractive_index": 2.075, "tauc_gap_ev": 5.524, "bulk_modulus_gpa": 107.611, "shear_modulus_gpa": 57.204, "electronic_dielectric_constant": 4.183, "hse06_gap_between_levels_at_gamma_ev": 5.139, "failures": [], "structure_from_the_learned_potential": {"cubic_cell_side_angstrom": 10.619, "positions_angstrom": {"Hf": [[5.68, 6.771, 4.311], [0.826, 1.696, 6.076], [10.445, 2.071, 10.182], [5.169, 1.172, 5.384], [1.565, 7.173, 3.603], [8.556, 2.948, 7.651], [5.56, 7.027, 9.789], [8.319, 8.385, 4.226], [8.993, 10.46, 7.397], [0.319, 4.97, 5.749], [2.992, 4.586, 9.84], [6.442, 8.458, 6.947], [3.36, 4.291, 4.357], [0.185, 4.505, 2.199], [7.32, 3.907, 0.345], [7.763, 9.937, 0.259], [5.779, 4.481, 6.902], [2.751, 10.58, 3.561], [0.505, 8.266, 6.353], [3.362, 6.683, 7.265], [7.777, 4.297, 3.885], [10.403, 0.884, 2.498], [8.587, 6.795, 1.321], [5.62, 9.226, 2.289], [8.948, 7.257, 8.625], [5.253, 1.934, 2.176], [2.719, 10.184, 0.486]], "O": [[7.73, 4.039, 6.135], [4.599, 8.21, 8.407], [1.718, 6.535, 5.78], [0.343, 2.609, 1.53], [3.91, 4.516, 2.306], [4.623, 5.482, 8.508], [9.942, 1.352, 8.369], [9.265, 1.52, 5.859], [4.32, 2.55, 4.049], [1.534, 0.885, 10.115], [5.864, 4.793, 4.718], [10.035, 6.45, 7.001], [10.277, 7.8, 4.488], [5.356, 10.314, 6.868], [8.851, 8.244, 10.501], [5.132, 2.606, 6.833], [10.59, 6.716, 1.978], [1.534, 4.907, 0.657], [1.922, 8.614, 10.215], [3.489, 1.253, 1.572], [7.961, 8.611, 2.163], [1.465, 3.131, 9.361], [3.629, 6.393, 3.852], [8.87, 4.664, 1.64], [6.949, 6.764, 8.23], [5.708, 2.677, 0.232], [8.918, 3.328, 9.797], [2.072, 6.054, 8.875], [7.401, 1.353, 7.482], [1.486, 5.058, 3.653], [1.109, 1.205, 4.072], [3.81, 0.416, 9.29], [6.019, 8.707, 0.241], [2.111, 8.892, 4.392], [1.282, 10.272, 1.986], [7.361, 7.156, 5.652], [3.659, 9.279, 2.019], [9.926, 6.181, 10.012], [6.728, 3.492, 2.332], [6.927, 1.587, 4.521], [7.686, 9.19, 8.452], [5.289, 7.047, 2.254], [4.836, 0.191, 3.568], [4.136, 5.998, 0.286], [3.798, 2.839, 9.15], [4.816, 7.461, 6.046], [9.454, 0.57, 0.669], [1.805, 3.422, 5.474], [3.86, 4.968, 6.229], [7.685, 6.33, 3.296], [6.527, 0.333, 1.7], [7.051, 0.739, 9.805], [9.747, 4.758, 4.189], [2.279, 8.485, 7.285], [10.435, 3.462, 6.936], [6.737, 3.683, 8.645], [9.014, 10.501, 3.719], [9.07, 2.374, 3.415], [7.991, 9.562, 5.893], [0.227, 10.278, 6.253], [2.477, 6.996, 1.801], [3.216, 0.4, 5.596], [10.12, 8.782, 8.058], [2.139, 1.227, 7.617], [6.222, 8.742, 4.115], [7.055, 5.889, 0.183]], "Si": [[2.504, 1.802, 9.103], [3.908, 6.135, 2.003], [8.483, 1.26, 4.45]], "Zr": [[1.116, 6.888, 0.052], [5.75, 1.794, 8.882], [3.424, 10.072, 7.455]]}}, "structure_relaxed_by_dft": {"cubic_cell_side_angstrom": 10.599, "positions_angstrom": {"Hf": [[5.669, 6.752, 4.302], [0.827, 1.705, 6.081], [10.416, 2.043, 10.166], [5.163, 1.174, 5.389], [1.549, 7.162, 3.591], [8.543, 2.941, 7.637], [5.541, 7.02, 9.77], [8.3, 8.37, 4.212], [8.968, 10.44, 7.38], [0.31, 4.968, 5.738], [2.991, 4.566, 9.834], [6.42, 8.443, 6.924], [3.359, 4.281, 4.352], [0.174, 4.492, 2.201], [7.298, 3.89, 0.33], [7.753, 9.925, 0.246], [5.776, 4.493, 6.905], [2.755, 10.567, 3.559], [0.505, 8.263, 6.332], [3.343, 6.663, 7.251], [7.757, 4.277, 3.884], [10.4, 0.88, 2.5], [8.553, 6.771, 1.316], [5.621, 9.217, 2.291], [8.925, 7.245, 8.6], [5.252, 1.934, 2.176], [2.723, 10.149, 0.493]], "O": [[7.72, 4.05, 6.127], [4.578, 8.202, 8.387], [1.717, 6.525, 5.764], [0.338, 2.599, 1.523], [3.901, 4.505, 2.296], [4.619, 5.469, 8.498], [9.931, 1.359, 8.328], [9.248, 1.523, 5.846], [4.299, 2.533, 4.05], [1.528, 0.865, 10.099], [5.838, 4.77, 4.707], [10.015, 6.437, 6.988], [10.248, 7.775, 4.477], [5.353, 10.311, 6.887], [8.842, 8.224, 10.485], [5.134, 2.61, 6.824], [10.557, 6.69, 1.971], [1.529, 4.897, 0.66], [1.945, 8.584, 10.175], [3.477, 1.239, 1.581], [7.924, 8.596, 2.158], [1.461, 3.12, 9.36], [3.621, 6.38, 3.839], [8.84, 4.652, 1.621], [6.924, 6.748, 8.205], [5.684, 2.664, 0.227], [8.909, 3.315, 9.779], [2.07, 6.038, 8.857], [7.376, 1.355, 7.433], [1.481, 5.044, 3.648], [1.116, 1.207, 4.071], [3.814, 0.41, 9.295], [5.997, 8.708, 0.228], [2.089, 8.879, 4.388], [1.282, 10.239, 1.988], [7.348, 7.132, 5.643], [3.655, 9.256, 2.031], [9.892, 6.161, 9.987], [6.717, 3.479, 2.321], [6.909, 1.619, 4.493], [7.666, 9.166, 8.442], [5.284, 7.042, 2.252], [4.852, 0.198, 3.56], [4.123, 5.999, 0.287], [3.798, 2.83, 9.124], [4.803, 7.444, 6.035], [9.457, 0.542, 0.675], [1.806, 3.417, 5.467], [3.852, 4.961, 6.219], [7.664, 6.315, 3.289], [6.526, 0.338, 1.679], [7.121, 0.79, 9.77], [9.72, 4.754, 4.174], [2.271, 8.463, 7.267], [10.42, 3.459, 6.925], [6.727, 3.674, 8.634], [8.99, 10.488, 3.708], [9.058, 2.391, 3.408], [7.964, 9.543, 5.881], [0.232, 10.266, 6.237], [2.464, 6.994, 1.795], [3.228, 0.38, 5.589], [10.095, 8.773, 8.037], [2.153, 1.223, 7.606], [6.206, 8.727, 4.127], [7.027, 5.877, 0.17]], "Si": [[2.503, 1.793, 9.099], [3.895, 6.132, 2.001], [8.464, 1.272, 4.437]], "Zr": [[1.105, 6.867, 0.047], [5.739, 1.77, 8.848], [3.416, 10.04, 7.459]]}}, "run_times": ["melt and quench on the learned potential PET-MAD-S 1.6 (with VASP's single points, to correct its pressure), 6 runs (99 to 102 atoms): 3,829 to 8,338 s each on 4 vCPUs (AMD EPYC, Intel Xeon).", "r²SCAN+rVV10 relaxation in VASP, 6 runs (99 to 102 atoms): 359 to 936 s each on 16 vCPUs (AMD EPYC, Intel Xeon).", "r²SCAN response to a field in VASP, 4 runs (99 to 102 atoms): 1,202 to 1,828 s each on 16 vCPUs (AMD EPYC).", "r²SCAN+rVV10 force constants in VASP, 4 runs (99 to 102 atoms): 517 to 1,114 s each on 16 vCPUs (AMD EPYC, Intel Xeon).", "r²SCAN+rVV10 elastic constants in VASP, 5 runs (99 to 102 atoms): 779 to 1,365 s each on 16 vCPUs (AMD EPYC, Intel Xeon).", "HSE06 levels in VASP, 4 runs (99 to 102 atoms): 232 to 307 s each on 16 vCPUs (AMD EPYC, Intel Xeon).", "r²SCAN optical spectrum in VASP, 4 runs (99 to 102 atoms): 457 to 744 s each on 16 vCPUs (Intel Xeon).", "r²SCAN+rVV10 elastic constants in VASP, with no result: 1,584 s on 16 vCPUs (AMD EPYC)."]}